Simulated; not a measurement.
{"series": "on α-cristobalite SiO₂(101) with 4.9 single silanols per nm²: first BCl₃ binds at O–H and loses Cl as HCl; and in this step HY replaces the grafted group's Cl with Y, releasing HCl", "what_changes": "the molecule HY", "about": "These values are gathered from the members' own records, and the series may have further members that aren't given here. A pair of members is compared in the methods that have both. The methods disagree on it if two put it in opposite orders, each by more than any stated margin, and it's otherwise too close to tell if one is within that margin. Signs are counted likewise. A percentage is null where the mean size is within the margin. Agreement between methods doesn't show that they're right.", "quantities": [{"quantity": "the barrier from the lowest earlier minimum on the surface to the saddle, in eV"}, {"quantity": "the largest rise on the whole way from the reactants to the products, any desorption included, in eV", "methods_and_checks": ["Plane-wave PAW DFT on slabs in the DFT code, with no zero-point terms. A learned potential proposed the structures, r²SCAN+rVV10 converged them, and any other method is a single point on those. This sort of step missed our check against measurements. Against 4 measured apparent activation energies, of silanes with silica's OH and of water with Al–CH₃, with zero-point terms added, r²SCAN+rVV10 was off by 0.27 eV on average (31% of their mean size), and too low in 2. On the same structures the error was 0.26 eV (30%) in HSE06-D3(BJ), 0.28 eV (33%) in rev-vdW-DF2, 0.48 eV (56%) in RPBE. Of 5 differences over 0.3 eV between those cases, r²SCAN+rVV10 had the right sign in 3, and was off by 0.45 eV (55%) on average. One reference was measured in supercritical CO₂, and one is our slope through two measured rates. No barrier of a metal precursor, or on a nitride, was checked. As a rough test of energies, one molecule's ligand exchanges in r²SCAN+rVV10 released this share of a whole cycle's measured heat, which includes the film's condensation: 72% for Al₂O₃. RPBE has no dispersion term, so can put a state that dispersion binds, as it does a large adsorbed molecule, far too high. The methods' agreement is therefore also counted without it. A value “on a cluster” is a hybrid's on the slab, corrected to the named method on a cluster that is cut from it, and so isn't independent of that hybrid's."], "members": [{"member": "H₂O", "r²SCAN+rVV10": 0.46, "CCSD(T) on a cluster": 0.62, "HSE06-D3(BJ)": 0.49, "rev-vdW-DF2": 0.4, "RPBE": 0.44, "ωB97M-V": 0.57}, {"member": "NH₃", "note": "Its own record lists a doubt.", "r²SCAN+rVV10": 1.21, "CCSD(T) on a cluster": 1.13, "HSE06-D3(BJ)": 1.19, "rev-vdW-DF2": 1.09, "RPBE": 0.81, "ωB97M-V": 1.13}], "agreement": {"margin": 0.03, "all methods but CCSD(T) on a cluster and RPBE": {"on_each_member's_sign": {"agree": 2, "disagree": 0}, "on_each_pair's_order": {"agree": 1, "disagree": 0}}, "all methods": {"on_each_member's_sign": {"agree": 2, "disagree": 0}, "on_each_pair's_order": {"agree": 1, "disagree": 0}}, "HSE06-D3(BJ) against r²SCAN+rVV10": {"on_each_member's_sign": {"agree": 2, "disagree": 0}, "on_each_pair's_order": {"agree": 1, "disagree": 0}, "mean_difference": 0.005, "mean_absolute_difference_as_percent_of_the_mean_size": 3.0, "mean_absolute_difference_in_changes_between_members_as_percent_of_their_mean_size": 6.7}, "rev-vdW-DF2 against r²SCAN+rVV10": {"on_each_member's_sign": {"agree": 2, "disagree": 0}, "on_each_pair's_order": {"agree": 1, "disagree": 0}, "mean_difference": -0.09, "mean_absolute_difference_as_percent_of_the_mean_size": 10.8, "mean_absolute_difference_in_changes_between_members_as_percent_of_their_mean_size": 8.0}, "ωB97M-V against r²SCAN+rVV10": {"on_each_member's_sign": {"agree": 2, "disagree": 0}, "on_each_pair's_order": {"agree": 1, "disagree": 0}, "mean_difference": 0.015, "mean_absolute_difference_as_percent_of_the_mean_size": 11.4, "mean_absolute_difference_in_changes_between_members_as_percent_of_their_mean_size": 25.3}, "CCSD(T) on a cluster against r²SCAN+rVV10": {"on_each_member's_sign": {"agree": 2, "disagree": 0}, "on_each_pair's_order": {"agree": 1, "disagree": 0}, "mean_difference": 0.04, "mean_absolute_difference_as_percent_of_the_mean_size": 14.4, "mean_absolute_difference_in_changes_between_members_as_percent_of_their_mean_size": 32.0}, "RPBE against r²SCAN+rVV10": {"on_each_member's_sign": {"agree": 2, "disagree": 0}, "on_each_pair's_order": {"agree": 1, "disagree": 0}, "mean_difference": -0.21, "mean_absolute_difference_as_percent_of_the_mean_size": 25.1, "mean_absolute_difference_in_changes_between_members_as_percent_of_their_mean_size": 50.7}}}, {"quantity": "the saddle's energy from the gas, in eV"}, {"quantity": "the adsorption energy, in eV", "methods_and_checks": ["Plane-wave PAW DFT on slabs in the DFT code, with no zero-point terms. A learned potential proposed the structures, r²SCAN+rVV10 converged them, and any other method is a single point on those. This sort of step missed our check against measurements. Against 4 measured apparent activation energies, of silanes with silica's OH and of water with Al–CH₃, with zero-point terms added, r²SCAN+rVV10 was off by 0.27 eV on average (31% of their mean size), and too low in 2. On the same structures the error was 0.26 eV (30%) in HSE06-D3(BJ), 0.28 eV (33%) in rev-vdW-DF2, 0.48 eV (56%) in RPBE. Of 5 differences over 0.3 eV between those cases, r²SCAN+rVV10 had the right sign in 3, and was off by 0.45 eV (55%) on average. One reference was measured in supercritical CO₂, and one is our slope through two measured rates. No barrier of a metal precursor, or on a nitride, was checked. As a rough test of energies, one molecule's ligand exchanges in r²SCAN+rVV10 released this share of a whole cycle's measured heat, which includes the film's condensation: 72% for Al₂O₃. RPBE has no dispersion term, so can put a state that dispersion binds, as it does a large adsorbed molecule, far too high. The methods' agreement is therefore also counted without it. A value “on a cluster” is a hybrid's on the slab, corrected to the named method on a cluster that is cut from it, and so isn't independent of that hybrid's."], "members": [{"member": "H₂O", "r²SCAN+rVV10": -0.96, "CCSD(T) on a cluster": -0.89, "HSE06-D3(BJ)": -0.94, "rev-vdW-DF2": -0.85, "RPBE": -0.4, "ωB97M-V": -0.91}, {"member": "NH₃", "note": "Its own record lists a doubt.", "r²SCAN+rVV10": -1.57, "CCSD(T) on a cluster": -1.5, "HSE06-D3(BJ)": -1.59, "rev-vdW-DF2": -1.47, "RPBE": -0.96, "ωB97M-V": -1.52}], "agreement": {"margin": 0.03, "all methods but CCSD(T) on a cluster and RPBE": {"on_each_member's_sign": {"agree": 2, "disagree": 0}, "on_each_pair's_order": {"agree": 1, "disagree": 0}}, "all methods": {"on_each_member's_sign": {"agree": 2, "disagree": 0}, "on_each_pair's_order": {"agree": 1, "disagree": 0}}, "HSE06-D3(BJ) against r²SCAN+rVV10": {"on_each_member's_sign": {"agree": 2, "disagree": 0}, "on_each_pair's_order": {"agree": 1, "disagree": 0}, "mean_difference": 0.0, "mean_absolute_difference_as_percent_of_the_mean_size": 1.6, "mean_absolute_difference_in_changes_between_members_as_percent_of_their_mean_size": 6.6}, "rev-vdW-DF2 against r²SCAN+rVV10": {"on_each_member's_sign": {"agree": 2, "disagree": 0}, "on_each_pair's_order": {"agree": 1, "disagree": 0}, "mean_difference": 0.105, "mean_absolute_difference_as_percent_of_the_mean_size": 8.3, "mean_absolute_difference_in_changes_between_members_as_percent_of_their_mean_size": 1.6}, "ωB97M-V against r²SCAN+rVV10": {"on_each_member's_sign": {"agree": 2, "disagree": 0}, "on_each_pair's_order": {"agree": 1, "disagree": 0}, "mean_difference": 0.05, "mean_absolute_difference_as_percent_of_the_mean_size": 4.0, "mean_absolute_difference_in_changes_between_members_as_percent_of_their_mean_size": 0.0}, "CCSD(T) on a cluster against r²SCAN+rVV10": {"on_each_member's_sign": {"agree": 2, "disagree": 0}, "on_each_pair's_order": {"agree": 1, "disagree": 0}, "mean_difference": 0.07, "mean_absolute_difference_as_percent_of_the_mean_size": 5.5, "mean_absolute_difference_in_changes_between_members_as_percent_of_their_mean_size": 0.0}, "RPBE against r²SCAN+rVV10": {"on_each_member's_sign": {"agree": 2, "disagree": 0}, "on_each_pair's_order": {"agree": 1, "disagree": 0}, "mean_difference": 0.585, "mean_absolute_difference_as_percent_of_the_mean_size": 46.2, "mean_absolute_difference_in_changes_between_members_as_percent_of_their_mean_size": 8.2}}}, {"quantity": "the reaction energy, in eV", "methods_and_checks": ["Plane-wave PAW DFT on slabs in the DFT code, with no zero-point terms. A learned potential proposed the structures, r²SCAN+rVV10 converged them, and any other method is a single point on those. This sort of step missed our check against measurements. Against 4 measured apparent activation energies, of silanes with silica's OH and of water with Al–CH₃, with zero-point terms added, r²SCAN+rVV10 was off by 0.27 eV on average (31% of their mean size), and too low in 2. On the same structures the error was 0.26 eV (30%) in HSE06-D3(BJ), 0.28 eV (33%) in rev-vdW-DF2, 0.48 eV (56%) in RPBE. Of 5 differences over 0.3 eV between those cases, r²SCAN+rVV10 had the right sign in 3, and was off by 0.45 eV (55%) on average. One reference was measured in supercritical CO₂, and one is our slope through two measured rates. No barrier of a metal precursor, or on a nitride, was checked. As a rough test of energies, one molecule's ligand exchanges in r²SCAN+rVV10 released this share of a whole cycle's measured heat, which includes the film's condensation: 72% for Al₂O₃. RPBE has no dispersion term, so can put a state that dispersion binds, as it does a large adsorbed molecule, far too high. The methods' agreement is therefore also counted without it. A value “on a cluster” is a hybrid's on the slab, corrected to the named method on a cluster that is cut from it, and so isn't independent of that hybrid's."], "members": [{"member": "H₂O", "r²SCAN+rVV10": -0.66, "HSE06-D3(BJ)": -0.62, "rev-vdW-DF2": -0.61, "RPBE": -0.53, "ωB97M-V": -0.66}, {"member": "NH₃", "note": "Its own record lists a doubt. In RPBE another of its products lies lower.", "r²SCAN+rVV10": -0.46, "HSE06-D3(BJ)": -0.48, "rev-vdW-DF2": -0.45, "RPBE": -0.37, "ωB97M-V": -0.48}], "agreement": {"margin": 0.03, "all methods but RPBE": {"on_each_member's_sign": {"agree": 2, "disagree": 0}, "on_each_pair's_order": {"agree": 1, "disagree": 0}}, "all methods": {"on_each_member's_sign": {"agree": 2, "disagree": 0}, "on_each_pair's_order": {"agree": 1, "disagree": 0}}, "HSE06-D3(BJ) against r²SCAN+rVV10": {"on_each_member's_sign": {"agree": 2, "disagree": 0}, "on_each_pair's_order": {"agree": 1, "disagree": 0}, "mean_difference": 0.01, "mean_absolute_difference_as_percent_of_the_mean_size": 5.4, "mean_absolute_difference_in_changes_between_members_as_percent_of_their_mean_size": 30.0}, "rev-vdW-DF2 against r²SCAN+rVV10": {"on_each_member's_sign": {"agree": 2, "disagree": 0}, "on_each_pair's_order": {"agree": 1, "disagree": 0}, "mean_difference": 0.03, "mean_absolute_difference_as_percent_of_the_mean_size": 5.4, "mean_absolute_difference_in_changes_between_members_as_percent_of_their_mean_size": 20.0}, "ωB97M-V against r²SCAN+rVV10": {"on_each_member's_sign": {"agree": 2, "disagree": 0}, "on_each_pair's_order": {"agree": 1, "disagree": 0}, "mean_difference": -0.01, "mean_absolute_difference_as_percent_of_the_mean_size": 1.8, "mean_absolute_difference_in_changes_between_members_as_percent_of_their_mean_size": 10.0}, "RPBE against r²SCAN+rVV10": {"on_each_member's_sign": {"agree": 2, "disagree": 0}, "on_each_pair's_order": {"agree": 1, "disagree": 0}, "mean_difference": 0.11, "mean_absolute_difference_as_percent_of_the_mean_size": 19.6, "mean_absolute_difference_in_changes_between_members_as_percent_of_their_mean_size": 20.0}}}]}